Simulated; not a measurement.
{"property": "adsorption energy", "adsorbate": "Htfac", "adsorbate_name": "trifluoroacetylacetone (enol)", "adsorbate_formula": "C5H5F3O2", "surface": "bare TiN(100)", "series": ["Adsorption of the β-diketones on bare TiN(100), changing the end groups", "Adsorption of Htfac on the metals, nitrides and oxides that meet in selective deposition, changing the surface"], "definition": "The energy of the slab with one adsorbate, less those of the relaxed clean slab and the free adsorbate, so that a negative one means binding. It has no zero-point, thermal or spin–orbit term.", "method": "Plane-wave PAW DFT, with a dipole correction and Gaussian smearing of 0.2 eV, extrapolated to none. r²SCAN+rVV10 relaxed the slabs at a cutoff of 570 eV with a shifted 2×2 mesh, and their energies are single points with a Γ-centred 3×3 mesh. rev-vdW-DF2 and vdW-DF2 each relaxed the lowest structure and its references again, with no search of its own (so a looser form may be lower in it) and with the slab scaled to its own lattice, at 510 eV (570 for vdW-DF2). The free adsorbate is in a box, at Γ with 0.01 eV of smearing, relaxed from a conformer that the learned potential OrbMol chose. The DFT code's cutoffs are the middle of a smooth edge, and its single points have its search for lower electronic states. The slab's runs have no spin.", "slab": "The slab was cut from the bulk crystal, with 4 atomic layers. The lowest 2 are held at the bulk's places. Its cell has 52 Ti and 52 N, and one adsorbate on one side, which is 0.86 per nm².", "search": "The learned potential PET-MAD with D3 and another learned potential proposed poses from 240 starts and 48 further moves. DFT took a few steps in 13 trials, and went on to relax 4. The search was for the whole molecule, and didn't look for its reactions, whose products may lie much lower. Starts were put in contact, so a barrier may lie between the gas and a structure here.", "known_errors": "Against 5 measured energies of small molecules on RuO₂, IrO₂ and TiN, r²SCAN+rVV10 failed our check. It missed them by 0.47 eV on average (41% of their mean), mostly binding too strongly. The other methods' errors in the energies were 31% in rev-vdW-DF2, 17% in vdW-DF2 and 36% in RPBE. None of those adsorbates had F. Against the RPA on its own structures, on Cu, Ru, Mo and TiN, r²SCAN+rVV10 bound molecules more strongly by 0.42 eV on average (44%, in 38 cases), and atoms and radicals by 0.45 eV (12%, in 17). rev-vdW-DF2 did so by 21% and 13%. In 70 random cases, two searches that were at least as thorough as this one differed by over 0.05 eV in five (by up to 1.2 eV, or about 50%), and in a sixth only one of them found a minimum with the molecule whole. So a lower structure is missed in a few per cent or more. In 25 cases, 1.3 to 2 times the area moved the energy by 0.02 eV on average (1%), and 0.19 at most. On ten metallic faces two more held layers moved CO's and O's energies by 0.06 eV on average (2%), and by 0.13 at most. ", "adsorption_energy_eV": {"r²SCAN+rVV10": -2.92, "rev-vdW-DF2": -2.35, "vdW-DF2": -2.2}, "agreement": "The 3 functionals agree on the sign. They span 0.72 eV, or 25% of r²SCAN+rVV10's value.", "lower_product_from_another_start": {"about": "So in r²SCAN+rVV10 the whole adsorbate is at best metastable. The barrier to this wasn't calculated and may be high, and other products may lie lower.", "binding": "It is split into C5H5F2O2 (bonded to the surface's Ti) and F (bonded to the surface's Ti). Within the adsorbate 1 C–F bond opened.", "energy_from_the_same_zero_eV": {"r²SCAN+rVV10": -4.11, "rev-vdW-DF2": -3.55, "vdW-DF2": -3.81}}, "log10_of_the_desorption_rate_per_s": {"about": "Only an estimate, which takes the binding energy for the barrier. Its prefactor of 1e16 per second is assumed, and could be off by two or three powers of ten. Each 0.1 eV of error in the energy is about another, and r²SCAN+rVV10 mostly binds too strongly, so the true rate is probably higher, and may lie outside the range. A reaction may come first.", "150 °C": {"r²SCAN+rVV10": -19, "range_over_the_functionals": [-19, -10]}, "300 °C": {"r²SCAN+rVV10": -10, "range_over_the_functionals": [-10, -3]}}, "in_r²SCAN+rVV10": {"geometry": {"about": "A bond here is a distance within 0.4 Å of the sum of two covalent radii, or 0.3 Å with H.", "binding": "2 of its O are each bonded to 1 Ti of the surface; 1 of its C is bonded to 1 Ti of the surface.", "bonds_to_the_surface": {"adsorbate O (which had bonds to 1 C) to surface Ti (which had 5 N among its neighbours)": {"ang": [1.99], "bond_index_ICOBI": [0.57]}, "adsorbate C (which had bonds to 2 C and 1 O) to surface Ti (which had 5 N among its neighbours)": {"ang": [2.3], "bond_index_ICOBI": [0.49]}, "adsorbate O (which had bonds to 1 C and 1 H) to surface Ti (which had 5 N among its neighbours)": {"ang": [2.2], "bond_index_ICOBI": [0.31]}}, "height_of_its_lowest_O_over_the_outermost_N_and_Ti_ang": 2.09, "its_most_changed_bonds_free_and_adsorbed_ang": {"C–O": [[1.307, 1.475], [1.247, 1.347]], "C–C": [[1.361, 1.482], [1.441, 1.37], [1.515, 1.5], [1.497, 1.5]], "O–H": [[1.032, 0.986]]}, "largest_move_in_the_slab_but_for_H_ang": {"Ti": 0.21}, "shortest_distance_to_its_periodic_images_ang": 6.07}, "parts_of_the_energy_eV": {"straining_the_slab": 0.97, "straining_the_adsorbate": 2.55, "between_its_periodic_images_without_the_slab": -0.02, "joining_the_two_in_those_shapes": -6.42}, "rVV10's_term_within_the_whole_eV": -0.65, "bader_charges_e": {"net_on_the_adsorbate's_atoms": -1.29, "at_its_closest_bonds_before_and_after": {"adsorbate O (which had bonds to 1 C)": [-1.18, -1.23], "adsorbate C (which had bonds to 2 C and 1 O)": [0.7, 0.2], "adsorbate O (which had bonds to 1 C and 1 H)": [-1.17, -1.16], "surface Ti (which had 5 N among its neighbours)": [1.84, 2.01]}}, "dipole_of_the_free_adsorbate_debye": 3.36, "work_function_clean_and_covered_eV": [2.78, 3.69], "d_band_centre_of_the_clean_site_from_the_fermi_level_eV": {"Ti": 0.83}, "other_relaxed_structures": [{"binding": "2 of its O are each bonded to 1 Ti of the surface; 1 of its C is bonded to 1 Ti of the surface; 1 of its F is bonded to 1 Ti of the surface.", "closest_bonds": ["adsorbate O (which had bonds to 1 C) to surface Ti (which had 5 N among its neighbours), 1.89 Å", "adsorbate C (which had bonds to 2 C and 1 O) to surface Ti (which had 5 N among its neighbours), 2.32 Å"], "energy_from_the_same_zero_eV": -2.56}], "structure": {"about": "In Å, from the slab's nearest atom, with z along the outward normal.", "cell_ang": [[10.77, 0.0, 0.0], [0.0, 10.77, 0.0], [0.0, 0.0, 27.0]], "adsorbate": ["C 1.01 -2.09 3.06", "C 1.41 -0.81 2.40", "O 0.39 -0.06 1.95", "C 2.71 -0.38 2.41", "C 3.21 0.97 2.03", "O 2.11 1.95 1.96", "C 4.18 1.49 3.04", "F 3.69 1.66 4.29", "F 5.24 0.65 3.16", "F 4.70 2.71 2.69", "H 0.48 -1.86 3.99", "H 0.30 -2.64 2.43", "H 1.86 -2.73 3.29", "H 3.45 -1.03 2.86", "H 1.30 1.44 2.20"], "nearest_atoms_of_the_slab": ["Ti 0.00 0.00 0.00", "Ti 1.68 2.49 -0.12", "Ti 4.13 0.82 -0.07", "N 0.41 -2.09 -0.12", "N 2.06 0.40 -0.26", "N 3.74 2.92 -0.14", "Ti 2.49 -1.65 -0.15", "N -0.42 2.08 -0.06", "Ti 0.83 -4.15 -0.22", "N 4.57 -1.25 -0.07", "Ti 5.79 3.30 -0.20", "N -2.08 -0.42 -0.08", "Ti -1.66 -2.48 -0.21", "N 1.25 4.56 -0.07", "N 6.21 1.24 -0.06", "N -1.24 -4.56 -0.06", "N 2.90 -3.73 -0.06"]}}, "as_the_other_functionals_relaxed_it": {"rev-vdW-DF2": {"lattice_longer_by_percent": 0.1, "bond_from_its_O_to_Ti_ang": 2.01}, "vdW-DF2": {"lattice_longer_by_percent": 2.5, "bond_from_its_O_to_Ti_ang": 1.98}}, "orbital_levels_from_the_vacuum_eV": {"about": "An empty level within 1.2 eV of the vacuum is left out.", "r²SCAN+rVV10": {"free_adsorbate": {"highest_filled": -6.91, "lowest_empty": -2.94}}}, "runs_below": "They are those on the slab with its adsorbate, and any that ran out of memory. The references' had like inputs, and are left out with their warnings. The first steps were stopped after six on purpose, which the DFT code can call a failure.", "run_times": ["relaxations with a learned potential, and not DFT (119 atoms): 43 s on one shared H100.", "search for poses with the learned potential PET-MAD-S 1.6.0 and D3 (119 atoms): 1,025 s on 16 vCPUs (AMD EPYC).", "r²SCAN+rVV10 first steps from several poses in the DFT code, 4 runs (119 atoms): 507 to 1,081 s each on 8 vCPUs (AMD EPYC).", "r²SCAN+rVV10 relaxation, 4 runs (119 atoms): 131 to 334 s each on 8 vCPUs (AMD EPYC).", "r²SCAN+rVV10 single point, 3 runs (119 atoms): 234 to 444 s each on 16 vCPUs (AMD EPYC).", "run in the DFT code that needed more memory: 362 s on 8 vCPUs (AMD EPYC).", "rev-vdW-DF2 relaxation, 2 runs (119 atoms): 157 to 203 s each on 8 vCPUs (AMD EPYC).", "rev-vdW-DF2 single point, 2 runs (119 atoms): 76 to 232 s each on 16 vCPUs (AMD EPYC, Intel Xeon).", "vdW-DF2 relaxation, 2 runs (119 atoms): 407 to 432 s each on 8 vCPUs (AMD EPYC).", "vdW-DF2 single point, 2 runs (119 atoms): 244 to 251 s each on 16 vCPUs (Intel Xeon)."]}